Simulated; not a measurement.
{"formula": "Y2MgCu", "space_group": "Cmcm", "property": "electric field gradients and quadrupole couplings", "method": {"name": "r²SCAN", "program": "dft", "known_error": "In our tests on 74 crystals, 83 quadrupole couplings of various elements lay typically 10% from the measured ones, and within 25% four times in five, though small ones can be far off."}, "notes": ["The gradients are for atoms at rest. Vzz is the tensor's principal value of largest size. A coupling is the size of eQVzz/h, for the isotope's tabulated quadrupole moment Q (Stone, IAEA, INDC(NDS)-0833, 2021)."], "caution": "Some of these results are doubtful; see the notes after them.", "values": {"sites": {"Y": {"Vzz_1e21_V_per_m2": -1.87, "asymmetry": 0.19}, "Mg": {"Vzz_1e21_V_per_m2": -0.15, "asymmetry": 0.15, "isotope": "25Mg", "quadrupole_coupling_size_MHz": 0.719, "highest_NQR_line_MHz": 0.215}, "Cu": {"Vzz_1e21_V_per_m2": 1.93, "asymmetry": 0.09, "Vzz_axis": "along a", "isotope": "63Cu", "quadrupole_coupling_size_MHz": 10.3, "highest_NQR_line_MHz": 5.15}}}, "structure": {"cell": {"a": 3.549, "b": 12.238, "c": 9.044}, "sites": [["Y", "8f", 0, 0.1339, 0.0608], ["Mg", "4c", 0, 0.43, 0.25], ["Cu", "4c", 0, 0.7603, 0.25]], "relaxed_in": "r²SCAN", "starting_structure": "a calculated one from the Alexandria database"}, "ground_state": {"method": "r²SCAN", "program": "dft", "energy_above_hull_meV_per_atom": 80, "magnetic_order": "none"}, "notes_on_the_results": {"notes": ["By Löwdin's projections, Cu's d orbitals hold 9.72 electrons, and dxy + dx²−y² − (dxz + dyz)/2 − dz² is −0.01, with z along the axis of Vzz. These counts move charge from anions to cations, so they compare only between sites with like neighbours, and to about 0.03 electron. A positive imbalance makes Vzz more positive, but uneven p orbitals, which aren't counted, often outweigh it.", "At Y and Mg, a coarser mesh of k-points may change the gradient by up to a quarter, or by 0.04 × 10²¹ V/m² where it is small.", "The remaining notes are on the crystal's structure and ground state.", "Another structure of this formula, one from Alexandria in space group P4/mmm, lies 56 meV per atom below the crystal."]}, "run_times": {"this_property": ["r²SCAN single point with electric field gradients, 2 runs (8 atoms): 21 s (960 k-points) and 28 s (2,100 k-points) on 16 vCPUs (Intel Xeon).", "r²SCAN single point (8 atoms, 432 k-points): 46 s on 4 vCPUs (Intel Xeon).", "Together these used 16 vCPU-minutes."]}}